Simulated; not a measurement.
{"fragment": "SiCl2N(CH3)2", "formula": "SiC2H6NCl2", "face": "ScSi(010)", "about": "Part of a network of reactions for the thermal atomic layer deposition of ScSi on itself. The slab was cut from the crystal at rev-vdW-DF2's lattice (a = 3.975, b = 9.870, c = 3.658 Å), and is 7.6 Å thick, with its lowest 50% of atoms held and Sc and Si outermost. In rev-vdW-DF2 it had the lowest surface energy of 26 endings of 9 low-index faces that aren't polar, each in its smallest cell, at chemical potentials midway between those of the film's equilibria with its two neighbouring solids. In rev-vdW-DF2's tests of this slab with Cl, CO and an adatom, a finer k-mesh than the energies' moved an energy of adsorption by up to 0.01 eV (0.6%), a wider cell (where the site was the same) by 0.007 eV (0.3%), and more held layers by 0.02 eV (1.1%), where the percentages are of those energies' mean size. Its low work function can bring the program's warning of density in the vacuum, but 7.5 Å more vacuum moved the energies of HN(CH₃)₂, CH₃ and Br by at most 0.001 eV (0.1% of their binding).", "method": "Plane-wave PAW DFT. rev-vdW-DF2 made the structures and vibrations, from starts that learned potentials proposed, and r²SCAN+rVV10, optB88-vdW and RPBE are single points on those structures. optB88-vdW is close kin to rev-vdW-DF2, so their agreement shows little, and RPBE has no dispersion, so it binds large fragments too weakly. A star marks what is adsorbed. Each fragment is alone in its cell on a clean face, where a film that grows is crowded and rough. Energies are electronic, with no zero-point energy unless they say so. The slab is Sc32Si32, with its lowest 32 atoms held, in a cell of 1.16 nm² by 27.5 Å, with a dipole correction. Its k-mesh is 2×2 shifted for structures and 3×3 for energies, which are extrapolated from a Gaussian smearing of 0.2 eV. Each energy had a search for lower electronic states. rev-vdW-DF2's also tested for a magnet, and the other methods have spin only where it found one. Free molecules and solids were relaxed in rev-vdW-DF2 too, in cells and meshes of their own, and each method has one cutoff for them and the slab. Atoms count as bonded within 1.22 times the sum of their covalent radii plus 0.1 Å, and hollows of different stacking aren't told apart. Wavenumbers are with the slab held still, so by the reduced mass the stretch of a bond to one of its atoms is too low, by up to about half where that atom is much the lighter.", "search": "The learned potential PET-MAD relaxed 112 starts, which were made by docking it at random sites. It then tried 96 changes to the lowest. Another learned potential relaxed 144 more starts. DFT relaxed 6 of the proposed structures. Its state came from none of those searches' starts, but from a second search or a saddle's descent.", "known_errors": ["Against 9 binding energies of H, O and small molecules on Ru, Rh and Ir, derived from measurements, the mean absolute error was 0.33 eV (29% of the mean size) in rev-vdW-DF2, 0.49 (43%) in r²SCAN+rVV10, 0.33 (29%) in optB88-vdW and 0.29 (25%) in RPBE. In rev-vdW-DF2, all of them were too strong. RPBE's error is mostly that of NH₃ and two alkanes, which it binds too weakly or not at all. In rev-vdW-DF2, 7 differences between them of over 0.2 eV (0.61 on average) were 25% off, and 100% had the right sign. So rev-vdW-DF2 missed our pass mark (0.2 eV and 25%, with differences under 50% off and 85% right in sign). Trends between faces are barely tested. No measured case had a halogen, a precursor or a large ligand, or was on Mo or a compound.", "A random 75 early fragments were searched again, about three times as hard and from another seed. In rev-vdW-DF2 that found a state over 0.1 eV lower (3% of a mean formation energy) in 6 of them, by at most 0.8 eV. The larger ones among them had had about 50 to 65 starts on PET-MAD, where later ones have 112."], "first_starts_that_became_something_else_on_PET-MAD": {"SiN(CH3)2* + 2 Cl*": 59, "SiClN(CH3)2* + Cl*": 23}, "formation_energy_eV": {"reaction": "2 CH4(g) + NH3(g) + SiH4(g) + 2 HCl(g) → SiCl2N(CH3)2* + 5.5 H2(g)", "rev-vdW-DF2": -2.53, "r²SCAN+rVV10": -2.33, "optB88-vdW": -2.75, "RPBE": -0.58, "range": "2.17 eV, 106% of their mean size (0.42 eV without RPBE)", "signs": "agree"}, "in_rev-vdW-DF2": {"bonded": "N to 1 Sc; Si to 2 Sc and 1 Si; Cl to 2 Sc", "bonds_to_the_slab_Å": {"N5–Sc(s)": [2.35], "Si10–Sc(s)": [2.73, 3.21], "Si10–Si(s)": [2.91], "Cl12–Sc(s)": [2.75, 2.76]}, "own_bonds_Å": {"C1–N5": 1.48, "N5–C6": 1.49, "N5–Si10": 1.86, "Si10–Cl11": 2.17, "Si10–Cl12": 2.51}, "bader_charge_e": -1.05, "bader_charges_e": {"C1": 0.3, "N5": -1.4, "C6": 0.26, "Si10": 1.22, "Cl11": -0.75, "Cl12": -0.73}, "work_function_eV": {"clean": 2.93, "with_it": 3.61}, "d_band_centre_of_the_bonded_atoms_when_clean_eV": 1.38, "largest_move_of_a_slab_atom_Å": 0.19, "wavenumbers_cm-1": "51 62 73 87 104 131 141 153 170 175 208 236 261 314 364 399 460 535 873 1008 1071 1085 1132 1201 1381 1408 1414 1431 1434 1447 2899 2907 2958 2962 2996 3031", "poses_and_their_eV_above_it_on_the_structures_mesh": [["N to 1 Sc; Si to 2 Sc and 1 Si; Cl to 2 Sc", 0.0], ["N to 1 Sc; Si to 2 Sc; Cl to 2 Sc", 0.18]], "structure_Å": "C1 0.00 0.00 3.12; H2 0.27 1.07 3.15; H3 -0.08 -0.38 4.15; H4 0.81 -0.53 2.60; N5 -1.28 -0.16 2.39; C6 -2.30 0.68 3.09; H7 -2.31 0.46 4.17; H8 -3.30 0.49 2.67; H9 -2.05 1.75 2.95; Si10 -2.00 -1.86 2.16; Cl11 -2.33 -2.42 4.22; Cl12 0.14 -3.18 2.20; Sc(s) -1.27 0.54 0.14; Si(s) -1.07 -2.07 -0.60; Sc(s) -3.72 -2.13 0.06; Sc(s) -0.79 -4.71 0.10; Sc(s) 1.56 -2.17 0.08"}, "doubts": ["Some of these results are doubtful; see the notes after them."], "notes_on_the_results": {"doubts": ["In DFT 4 of its 6 starts didn't stay whole, and the lowest of those became SiN(CH3)2* + 2 Cl*, so this minimum may be a high and short-lived one, whose energy is no guide to how strongly the face binds it."]}, "run_times": ["a search for a fragment's poses with the learned potential PET-MAD (76 atoms): 853 s on 16 vCPUs (Intel Xeon).", "relaxations with a learned potential, and not DFT (76 atoms): 25 s on one shared H100.", "rev-vdW-DF2 relaxation of a slab, 7 runs (64 to 76 atoms): 66 to 791 s each on 16 vCPUs (AMD EPYC, Intel Xeon).", "rev-vdW-DF2 single point on a slab, with a search for lower electronic states, 3 runs (64 to 76 atoms): 44 to 457 s each on 16 vCPUs (AMD EPYC, Intel Xeon).", "r²SCAN+rVV10 single point on a slab, with a search for lower electronic states, 2 runs (64 to 76 atoms): 262 to 309 s each on 16 vCPUs (Intel Xeon).", "optB88-vdW single point on a slab, with a search for lower electronic states, 2 runs (64 to 76 atoms): 40 to 57 s each on 16 vCPUs (AMD EPYC, Intel Xeon).", "RPBE single point on a slab, with a search for lower electronic states, 2 runs (64 to 76 atoms): 38 to 154 s each on 16 vCPUs (AMD EPYC, Intel Xeon).", "rev-vdW-DF2 force constants of an adsorbate by finite differences in the DFT code, 2 runs (76 atoms): 763 to 909 s each on 16 vCPUs (Intel Xeon)."]}